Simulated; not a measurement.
{"formula": "Y4Ni2InSi4", "space_group": "C2/m", "property": "relaxed structure and formation energy", "method": {"name": "r²SCAN", "program": "dft", "known_error": "On alloys and other crystals with few anions or none in our tests, it missed measured formation enthalpies by 0.05 eV per atom and volumes by 1.5% on average. Its competing phases and elements may have used one too. Put on one zero, their energies agreed within 0.13 meV per atom in nine of ten, but about one magnetic run in fifty ended in another state."}, "notes": ["A learned potential took the relaxation's first steps, and DFT finished it. No distortion of lower symmetry was looked for, except any that an order of spins or orbitals brings, so the crystal may be unstable against one.", "The hull is built from a list of measured and predicted phases of these elements, in the same method. Most of those were relaxed by a learned potential and then loosely by DFT, which in a few left the potential's cell as it was.", "In our tests the cohesive energies of 22 transition metals missed by 0.4 eV per atom on average, and a compound carries its elements' errors in proportion.", "The states at the Fermi level are averaged over about 0.1 eV.", "A label such as Y1 counts that element's sites, in the structure's order.", "Our list of phases has no other structure of this formula, so none was compared."], "values": {"formation_energy_eV_per_atom": -0.846, "energy_above_hull_meV_per_atom": 5, "cohesive_energy_eV_per_atom": 5.11, "band_gap_eV": 0.0, "states_at_fermi_level_per_eV_per_atom": 0.3, "unenhanced_sommerfeld_coefficient_mJ_per_K2_per_mol_of_atoms": 0.71, "density_g_per_cm3": 5.55, "volume_Å3_per_atom": 19.06, "magnetic_order": "none", "dimensions_of_bonding": 3, "is_polar": false, "nearest_neighbours_Å": {"Ni–Si": 2.31, "In–Si": 2.86, "Y–Si": 2.9}, "neighbours": {"Y1": "5 Si (2 at 2.90, 1 at 2.96 and 2 at 3.11 Å), 3 Ni (1 at 2.93 and 2 at 3.22 Å), 2 In at 3.29 Å and 5 Y at 3.45 to 3.71 Å", "Y2": "7 Si at 2.91 to 3.15 Å, 3 Ni (2 at 3.00 and 1 at 3.08 Å), 2 In at 3.33 Å and 4 Y at 3.55 to 3.71 Å", "Ni": "4 Si (1 at 2.31, 2 at 2.36 and 1 at 2.47 Å) and 6 Y at 2.93 to 3.22 Å", "In": "4 Si (2 at 2.86 and 2 at 3.20 Å) and 8 Y (4 at 3.29 and 4 at 3.33 Å)", "Si1": "1 Ni at 2.31 Å, 1 Si at 2.39 Å (Ni–Si–Si 120°), 1 In at 2.86 Å and 6 Y (2 at 2.90, 2 at 2.91 and 2 at 3.09 Å)", "Si2": "3 Ni (2 at 2.36 and 1 at 2.47 Å), 6 Y at 2.96 to 3.15 Å and 1 In at 3.20 Å"}, "shortest_distances_of_other_pairs_Å": {"Ni–Ni": 3.35}, "lowest_mixture_of_other_formulas": [{"formula": "Y3NiSi3", "space_group": "C2/m", "share_of_atoms": 0.573, "formation_energy_eV_per_atom": -0.897, "structure_is_from": "our own calculations"}, {"formula": "YNi2Si2", "space_group": "I4/mmm", "share_of_atoms": 0.227, "formation_energy_eV_per_atom": -0.873, "structure_is_from": "the Materials Project"}, {"formula": "Y3In5", "space_group": "Pnma", "share_of_atoms": 0.145, "formation_energy_eV_per_atom": -0.621, "structure_is_from": "the Materials Project"}, {"formula": "Y2NiSi3", "space_group": "P6/mmm", "share_of_atoms": 0.054, "formation_energy_eV_per_atom": -0.901, "structure_is_by_analogy": true}], "energy_above_that_mixture_meV_per_atom": 5}, "structure": {"cell": {"a": 15.284, "b": 4.175, "c": 6.939, "beta": 108.71}, "sites": [["Y", "4i", 0.345, 0, 0.0617], ["Y", "4i", 0.4095, 0, 0.6131], ["Ni", "4i", 0.2137, 0, 0.6473], ["In", "2a", 0, 0, 0], ["Si", "4i", 0.0637, 0, 0.655], ["Si", "4i", 0.2105, 0, 0.2885]], "relaxed_in": "r²SCAN", "before_relaxation": {"source": "a calculated one, made by putting other elements into a structure from the Materials Project or the Crystallography Open Database and relaxing it with the learned potential PET-OMat", "space_group": "C2/m", "cell": {"a": 15.284, "b": 4.179, "c": 6.962, "beta": 108.72}, "sites": [["Y", "4i", 0.3456, 0, 0.0615], ["Y", "4i", 0.4096, 0, 0.6104], ["Ni", "4i", 0.2149, 0, 0.6435], ["In", "2a", 0, 0, 0], ["Si", "4i", 0.064, 0, 0.6563], ["Si", "4i", 0.2088, 0, 0.2836]]}}, "notes_on_the_results": {"notes": ["The formation energy is relative to hcp Y (ferromagnetic in r²SCAN, unlike the real metal; the moments lower it by about 40 meV per atom), ferromagnetic fcc Ni, tetragonal In and diamond Si.", "The relaxed crystal is itself among the listed phases, one from OQMD.", "No lower state came from starting with parallel or opposed spins."]}, "run_times": {"relaxation_and_ground_state": ["The learned potential PET-OMat, first guess at the structure, which DFT may not use (11 atoms): 7 s on 4 vCPUs (Intel Xeon).", "r²SCAN single point, 3 runs (11 atoms): from 11 s (160 k-points, light settings) to 15 s (48 k-points, spin-polarised) on 4 vCPUs (AMD EPYC), summing to 37 s.", "r²SCAN single point, 9 runs: from 9 s (11 atoms, 160 k-points, spin-polarised, light settings) to 30 s (22 atoms, 96 k-points, spin-polarised, light settings) on 16 vCPUs (AMD EPYC), summing to 2.5 min.", "r²SCAN relaxation (11 atoms, 200 k-points, 6 steps): 12 s on 16 vCPUs (AMD EPYC).", "r²SCAN single point with band energies (11 atoms, 225 k-points, bands at 282 k-points): 18 s on 16 vCPUs (AMD EPYC).", "Together these used 51 vCPU-minutes."]}}